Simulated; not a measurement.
{"material": "amorphous SiO₂/largely crystalline HfO₂ with an oxide layer of 50% Mg and 50% Sr, at 10.9×10¹⁴ cations/cm²", "family": "thinner and thicker dipole layers between amorphous silica and largely crystalline hafnia", "design": {"dopant": "Mg", "codopant": "Sr", "share": 50, "cations": 12}, "added_cations_1e14_per_cm2": {"Mg": 5.44, "Sr": 5.44}, "method": "Learned potentials made this structure. NEP89 quenched the two films, and PET-MAD relaxed them, and then, with every mass set to 25 u, melted the middle of the stack at 5000 K, held it at 3200 K for 4.5 ps, cooled it to 1400 K in 9 ps and then to 100 K, and relaxed it. r²SCAN at 500 eV (PAW, Γ point, dipole correction) then relaxed it for up to 12 steps, towards 0.12 eV/Å. Atoms tagged 0 stayed where the potentials put them, and those tagged 2 moved as one body. The undoped stacks' and crystalline oxides' values were calculated beforehand in the DFT code, with the same PAW files. A threshold shift is the vacuum step of a blank, which is the same stack with a layer of HfO₂, less this stack's. The blank's layer has as many cations as this one. What HSE06 adds to the blank is taken from a blank with eight. No cell was tested for whether bonds still join the silica to the hafnia.", "check_against_measurements": "At this dose the method failed its check. With La, Al and Y, mean shifts from the blank were 0.37 V off, where predicting no shift gives 0.29, though the three came out in the measured order. From the stack with no layer, which wasn't the check's zero, they were 0.20 V off. The measured values were interpolated or scaled from other doses, and the other elements and quantities are unchecked at this one. Measured with Mg alone, in other stacks: −0.2 V (Ritzenthaler et al., ICICDT 2015) and −0.5 V (Sato et al., VLSI Symposium 2008), both at unknown doses. Measured with Sr alone, in other stacks: the most negative of five caps of unknown dose (Kirsch et al., Applied Physics Letters, 2008), whose shifts were 0.25 to 0.6 V in size (Sivasubramani et al., VLSI Symposium 2007).", "limits": "There is no silicon channel, gate metal or fixed charge, and the layer was put at the interface by hand. The potentials have no explicit long-range electrostatics. PET-MAD's energies favour large dipoles more than r²SCAN's do, so it probably exaggerates differences between layers. The slab's free faces can set its gap. The melt's height is fixed by an assumed volume for each oxide, which the added thickness mostly repeats.", "note": "This is one small glass. Its step scatters from glass to glass by 0.6 to 1.2 V, depending on the layer, so only the mean of many is a prediction. A state's shares are as the DFT code divides it among the atoms, and another division would give other shares.", "zero_of_the_shifts": "The blank only adds HfO₂ to HfO₂, which should shift nothing, yet its vacuum step lies 0.41 ± 0.05 V from that of the stack with no layer, for an unknown cause. So the zero of these shifts is unsure by about that much, and those from the blank were mostly more negative than the measured ones.", "threshold_shift_of_all_cells_V": {"mean": -1.234, "standard_error": 0.091, "cells": 128, "mean_from_the_stack_with_no_layer": -0.824}, "r2SCAN": {"vacuum_step_hafnia_less_silica_eV": 0.067, "slab_gap_eV": 3.852, "highest_filled_state_shares": {"O": 0.95, "Si": 0.0, "Hf": 0.04, "Mg": 0.0, "Sr": 0.0}, "lowest_empty_state_shares": {"O": 0.62, "Si": 0.3, "Hf": 0.01, "Mg": 0.04, "Sr": 0.04}, "threshold_shift_V": -1.079, "largest_force_left_eV_per_angstrom": 0.117, "dopants": {"Mg": {"effective_coordination_number": 4.2, "oxygen_bond_angstrom": 2.041, "share_of_its_oxygens_on_Si": 0.35, "share_of_its_oxygens_on_Hf": 0.55}, "Sr": {"effective_coordination_number": 4.52, "oxygen_bond_angstrom": 2.48, "share_of_its_oxygens_on_Si": 0.48, "share_of_its_oxygens_on_Hf": 0.48}}, "Si_O_Si_bridges": 42, "oxygens_on_one_Si": 12, "O_O_bonds": 0}, "structure_from_the_learned_potentials": {"cell_angstrom": [10.5, 10.5, 30.0], "elements": "O O Si O O O O O O Si Si O Si Si Si O O O Si O O O Si O O O Si Si O O Si O O O Si O Si O O Si O O O O O Si O Si O Si Si O O Si Si Si O O O O O Si O O O O Si Si O O O O Hf O O Hf Hf O O Hf O O O Hf O O O O O O O O O Hf O O O Hf Hf O O Hf O Hf O O Hf O Hf O Hf O O O Hf O Hf Hf O O O O O Hf Hf O Hf Hf Hf Hf O O O O O O Hf O O O O Hf O O O O Mg Mg Sr Sr Sr O O O Sr O Sr O Sr O O Mg O Mg O Mg O Mg", "tags": "011110111000001011111011111000010110111000100010011000110110111011010101211221211111222112112222112221111222212121111222221121121111112211222222111111111111111111111111", "positions_angstrom": [[4.499, 5.243, 8.268], [1.749, 2.517, 10.098], [6.936, 4.861, 11.96], [6.093, 0.571, 12.557], [1.833, 7.808, 11.388], [5.368, 9.921, 8.098], [0.502, 4.884, 18.642], [10.458, 6.273, 10.325], [8.989, 7.097, 15.353], [0.792, 3.009, 8.919], [7.914, 2.068, 6.644], [8.447, 5.785, 8.778], [2.76, 0.124, 5.904], [0.438, 2.083, 6.134], [9.201, 6.998, 9.553], [2.792, 8.955, 5.491], [8.302, 8.49, 13.284], [8.13, 7.408, 10.723], [9.588, 7.797, 14.022], [4.926, 9.714, 14.438], [10.304, 6.919, 12.882], [0.823, 3.657, 5.749], [3.306, 8.324, 10.933], [6.021, 1.125, 10.081], [8.078, 10.06, 10.849], [8.024, 2.052, 11.523], [1.339, 2.095, 11.66], [3.788, 9.513, 8.292], [1.086, 4.467, 8.2], [6.609, 2.054, 5.639], [2.963, 7.455, 6.321], [4.197, 7.064, 10.39], [4.731, 3.863, 6.014], [8.446, 4.522, 11.444], [4.618, 5.515, 9.938], [4.02, 1.155, 5.486], [2.902, 4.431, 12.276], [1.527, 5.232, 12.08], [3.747, 9.27, 12.216], [8.201, 5.135, 7.321], [9.337, 1.757, 5.891], [6.716, 5.608, 6.752], [10.453, 2.873, 12.099], [8.079, 3.522, 7.348], [2.84, 0.066, 7.523], [6.01, 0.874, 8.514], [6.071, 5.141, 10.577], [5.057, 2.26, 6.172], [9.622, 5.495, 6.55], [9.17, 3.128, 11.145], [7.13, 0.736, 11.22], [3.342, 8.028, 7.799], [1.396, 0.926, 5.444], [5.08, 5.308, 6.739], [0.779, 6.568, 11.651], [0.707, 4.737, 16.958], [7.493, 1.018, 7.835], [1.168, 0.534, 11.778], [6.389, 3.808, 13.064], [1.676, 6.366, 6.338], [3.648, 4.563, 10.835], [5.2, 9.671, 12.881], [9.777, 2.938, 9.625], [4.261, 6.503, 5.941], [3.285, 9.498, 9.819], [9.727, 8.241, 8.748], [0.707, 5.04, 6.688], [7.452, 7.727, 12.108], [0.707, 1.94, 7.716], [3.491, 4.846, 13.709], [5.08, 1.998, 7.785], [6.056, 8.521, 12.144], [9.144, 4.673, 23.017], [5.648, 10.124, 20.887], [5.667, 7.401, 20.615], [3.893, 2.086, 24.123], [7.393, 2.087, 24.125], [9.146, 2.222, 20.909], [5.642, 6.035, 24.498], [0.41, 6.323, 20.316], [2.196, 0.078, 20.909], [7.448, 4.517, 18.939], [9.26, 4.882, 20.793], [0.158, 8.169, 16.636], [0.389, 8.81, 22.741], [9.145, 3.231, 24.547], [3.892, 8.809, 22.738], [3.985, 4.943, 18.774], [7.375, 10.094, 19.095], [3.897, 6.087, 22.539], [8.495, 1.788, 18.573], [7.322, 7.455, 18.652], [7.387, 8.808, 22.74], [9.137, 9.922, 23.024], [7.391, 6.089, 22.539], [9.138, 0.787, 24.497], [9.085, 7.386, 20.664], [9.438, 3.431, 19.334], [5.64, 9.925, 23.027], [7.397, 3.559, 22.731], [2.142, 3.228, 24.541], [0.347, 0.8, 20.434], [5.844, 2.173, 20.533], [5.479, 3.533, 19.1], [10.303, 7.347, 18.474], [0.393, 6.089, 22.538], [5.645, 4.675, 23.016], [5.641, 0.79, 24.504], [0.389, 7.332, 24.127], [9.112, 10.137, 20.914], [3.891, 7.333, 24.127], [5.705, 5.893, 15.778], [9.137, 8.477, 24.552], [5.626, 4.88, 20.825], [7.525, 1.047, 20.495], [2.066, 7.459, 20.265], [7.351, 6.187, 20.35], [0.391, 2.086, 24.121], [2.14, 6.033, 24.494], [3.895, 3.557, 22.729], [2.141, 0.786, 24.494], [0.389, 0.838, 22.538], [3.672, 2.391, 19.172], [9.057, 8.835, 19.192], [7.387, 7.333, 24.128], [7.992, 1.537, 15.403], [7.467, 0.69, 17.189], [2.14, 9.92, 23.022], [5.625, 8.838, 19.099], [3.864, 6.31, 20.313], [0.388, 9.832, 19.097], [0.741, 2.425, 19.361], [2.119, 4.939, 20.829], [9.009, 9.46, 17.106], [3.898, 0.838, 22.54], [2.14, 8.476, 24.55], [4.044, 0.904, 20.448], [3.952, 10.134, 18.925], [7.388, 0.839, 22.541], [0.393, 3.558, 22.727], [5.638, 8.48, 24.556], [2.144, 4.672, 23.016], [9.141, 6.035, 24.496], [5.643, 3.233, 24.542], [6.038, 2.138, 17.671], [9.878, 3.84, 16.6], [2.26, 3.749, 19.119], [9.974, 2.142, 15.501], [6.631, 8.178, 15.436], [4.07, 0.892, 16.796], [10.152, 10.251, 9.734], [1.978, 8.804, 16.872], [2.133, 3.997, 16.724], [0.868, 6.203, 16.302], [1.959, 10.18, 13.927], [0.149, 8.849, 14.614], [7.85, 5.425, 16.725], [5.972, 9.788, 17.074], [3.442, 6.354, 16.678], [4.085, 7.587, 18.636], [7.038, 6.28, 12.775], [2.288, 8.942, 18.899], [4.65, 2.589, 15.0], [6.349, 2.003, 14.101], [1.303, 1.695, 15.024], [5.212, 4.496, 14.518], [2.521, 2.832, 12.538], [2.69, 3.088, 14.861]]}, "structure_after_r2SCAN": {"cell_angstrom": [10.5, 10.5, 30.0], "elements": "O O Si O O O O O O Si Si O Si Si Si O O O Si O O O Si O O O Si Si O O Si O O O Si O Si O O Si O O O O O Si O Si O Si Si O O Si Si Si O O O O O Si O O O O Si Si O O O O Hf O O Hf Hf O O Hf O O O Hf O O O O O O O O O Hf O O O Hf Hf O O Hf O Hf O O Hf O Hf O Hf O O O Hf O Hf Hf O O O O O Hf Hf O Hf Hf Hf Hf O O O O O O Hf O O O O Hf O O O O Mg Mg Sr Sr Sr O O O Sr O Sr O Sr O O Mg O Mg O Mg O Mg", "tags": "011110111000001011111011111000010110111000100010011000110110111011010101211221211111222112112222112221111222212121111222221121121111112211222222111111111111111111111111", "positions_angstrom": [[4.499, 5.243, 8.268], [1.795, 2.498, 10.049], [7.138, 4.944, 11.881], [6.266, 0.567, 12.522], [1.967, 7.756, 11.408], [5.368, 9.921, 8.098], [1.068, 4.883, 18.462], [10.613, 6.282, 10.197], [9.262, 7.102, 15.244], [0.792, 3.009, 8.919], [7.914, 2.068, 6.644], [8.447, 5.785, 8.778], [2.76, 0.124, 5.904], [0.438, 2.083, 6.134], [9.335, 6.99, 9.443], [2.792, 8.955, 5.491], [8.64, 8.547, 13.168], [8.341, 7.511, 10.628], [9.878, 7.747, 13.911], [5.07, 9.708, 14.391], [10.414, 6.732, 12.778], [0.823, 3.657, 5.749], [3.414, 8.3, 10.916], [6.078, 1.133, 10.079], [8.236, 10.149, 10.727], [8.092, 2.095, 11.559], [1.469, 2.045, 11.62], [3.788, 9.513, 8.292], [1.086, 4.467, 8.2], [6.609, 2.054, 5.639], [2.963, 7.455, 6.321], [4.313, 7.062, 10.354], [4.731, 3.863, 6.014], [8.641, 4.551, 11.389], [4.75, 5.52, 9.912], [4.02, 1.155, 5.486], [3.072, 4.362, 12.192], [1.695, 5.14, 11.908], [3.97, 9.239, 12.143], [8.201, 5.135, 7.321], [9.337, 1.757, 5.891], [6.716, 5.608, 6.752], [10.574, 2.804, 12.084], [8.079, 3.522, 7.348], [2.84, 0.066, 7.523], [6.01, 0.874, 8.514], [6.238, 5.231, 10.521], [5.057, 2.26, 6.172], [9.622, 5.495, 6.55], [9.284, 3.109, 11.159], [7.249, 0.769, 11.165], [3.342, 8.028, 7.799], [1.396, 0.926, 5.444], [5.08, 5.308, 6.739], [0.921, 6.484, 11.555], [1.172, 4.724, 16.791], [7.493, 1.018, 7.835], [1.326, 0.482, 11.733], [6.614, 3.88, 12.966], [1.676, 6.366, 6.338], [3.856, 4.493, 10.78], [5.394, 9.672, 12.846], [9.805, 2.91, 9.622], [4.261, 6.503, 5.941], [3.274, 9.477, 9.809], [9.859, 8.195, 8.584], [0.707, 5.04, 6.688], [7.72, 7.796, 12.042], [0.707, 1.94, 7.716], [3.692, 4.796, 13.598], [5.08, 1.998, 7.785], [6.307, 8.55, 12.148], [9.768, 4.632, 22.809], [6.251, 10.071, 20.685], [6.269, 7.35, 20.424], [4.517, 2.045, 23.914], [8.017, 2.046, 23.916], [9.752, 2.193, 20.692], [6.266, 5.994, 24.289], [1.0, 6.294, 20.134], [2.801, 0.043, 20.694], [8.024, 4.473, 18.745], [9.857, 4.85, 20.581], [0.666, 8.143, 16.461], [1.013, 8.768, 22.533], [9.769, 3.19, 24.338], [4.516, 8.768, 22.53], [4.569, 4.9, 18.561], [7.95, 10.057, 18.897], [4.52, 6.046, 22.33], [9.068, 1.747, 18.361], [7.925, 7.412, 18.463], [8.011, 8.766, 22.531], [9.761, 9.88, 22.816], [8.014, 6.048, 22.33], [9.762, 0.746, 24.288], [9.682, 7.365, 20.48], [10.012, 3.393, 19.112], [6.264, 9.884, 22.819], [8.021, 3.518, 22.522], [2.766, 3.187, 24.332], [0.958, 0.78, 20.22], [6.447, 2.119, 20.324], [6.047, 3.48, 18.917], [10.913, 7.344, 18.299], [1.017, 6.048, 22.329], [6.269, 4.634, 22.807], [6.265, 0.749, 24.295], [1.013, 7.291, 23.919], [9.725, 10.111, 20.7], [4.515, 7.292, 23.919], [6.041, 5.862, 15.608], [9.761, 8.436, 24.343], [6.22, 4.832, 20.614], [8.136, 1.018, 20.297], [2.663, 7.413, 20.065], [7.962, 6.138, 20.152], [1.015, 2.045, 23.913], [2.764, 5.992, 24.285], [4.519, 3.516, 22.52], [2.765, 0.745, 24.286], [1.013, 0.797, 22.329], [4.246, 2.353, 19.003], [9.64, 8.816, 19.017], [8.011, 7.292, 23.92], [8.411, 1.546, 15.192], [8.021, 0.631, 16.996], [2.764, 9.879, 22.814], [6.221, 8.78, 18.935], [4.46, 6.253, 20.118], [0.985, 9.818, 18.883], [1.324, 2.397, 19.126], [2.737, 4.895, 20.621], [9.604, 9.49, 16.922], [4.522, 0.797, 22.332], [2.764, 8.435, 24.342], [4.653, 0.852, 20.252], [4.553, 10.085, 18.728], [8.012, 0.798, 22.332], [1.017, 3.517, 22.518], [6.262, 8.439, 24.348], [2.768, 4.631, 22.807], [9.765, 5.994, 24.287], [6.267, 3.192, 24.334], [6.596, 2.103, 17.467], [10.331, 3.818, 16.504], [2.835, 3.713, 18.917], [10.353, 2.154, 15.356], [6.902, 8.1, 15.229], [4.608, 0.825, 16.635], [10.377, 10.141, 9.723], [2.505, 8.749, 16.642], [2.599, 3.995, 16.546], [1.26, 6.159, 16.061], [2.298, 10.178, 13.899], [0.57, 8.699, 14.397], [8.237, 5.34, 16.521], [6.545, 9.748, 16.865], [3.858, 6.346, 16.564], [4.668, 7.55, 18.445], [7.313, 6.349, 12.697], [2.871, 8.912, 18.71], [4.998, 2.571, 14.864], [6.723, 2.058, 13.986], [1.647, 1.679, 14.919], [5.439, 4.48, 14.404], [2.69, 2.772, 12.44], [3.032, 3.038, 14.785]]}, "run_times": ["melt and quench of 2 cells with the learned potential PET-MAD, 64 runs (168 atoms): 3,238 to 5,884 s each on 4 vCPUs (AMD EPYC, Intel Xeon).", "r²SCAN relaxation, 128 runs (168 atoms): 125 to 979 s each on 16 vCPUs (AMD EPYC, Intel Xeon).", "HSE06 single point, 4 runs (168 atoms): 448 to 914 s each on 16 vCPUs (AMD EPYC, Intel Xeon)."]}